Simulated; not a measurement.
{"formula": "Ba2TeSe", "space_group": "R-3m", "property": "phonon spectrum", "method": {"name": "harmonic phonons by finite displacements in r²SCAN+rVV10", "program": "The DFT code for the forces and phonopy 4.13 for the interpolation, with our own scripts for the force constants and sums", "known_error": "In our tests of r²SCAN on insulators without moments, the highest optical frequency at Γ, without any longitudinal shift, was typically 1.3% from the measured one (91 crystals) and the entropy at 298 K 1.2% (62), with nine in ten within about 6 and 4%, but one soft polar mode was 30% too low."}, "notes": ["The force constants are from frozen waves at 8 distinct wavevectors, on a superlattice that is at least 19 Å across.", "The LO–TO splitting is from Born charges and ε∞ found by perturbation theory with r²SCAN.", "The optical frequencies at Γ are without the shift of the longitudinal modes.", "The sums over the modes are given whether or not the crystal survives to each temperature, and leave out anharmonicity and thermal expansion.", "An instability between the calculated wavevectors could be missed, as could a weak one to a uniform strain.", "The Debye temperature is that of a Debye spectrum with the same mean frequency, and can lie far from the usual one, which rests on the sound waves.", "The dispersion's lines are in the reciprocal axes of the conventional cell, and run from Γ up to the wave that doubles the primitive cell. A point with * is interpolated, which is least sure for the lowest branches, and can make a real mode imaginary. At ζ = 0 the longitudinal modes have their shift for that direction.", "Wavevectors q are in the reciprocal axes of the conventional cell.", "The values leave out spin–orbit coupling.", "The remaining notes are on the crystal's structure and ground state.", "The gap in r²SCAN+rVV10 is typically 20 to 30% too narrow, by our tests.", "With spin–orbit coupling a gap in r²SCAN+rVV10 is usually too narrow, so it needn't be nearer the real one than the gap without."], "structure": {"cell": {"a": 4.81, "c": 23.646}, "sites": [["Ba", "6c", 0, 0, 0.2451], ["Te", "3a", 0, 0, 0], ["Se", "3b", 0, 0, 0.5]], "relaxed_in": "r²SCAN+rVV10", "starting_structure": "a calculated one from the Alexandria database"}, "values": {"has_imaginary_modes": false, "highest_frequency_cm-1": 159, "optical_frequencies_at_gamma_cm-1": [74, 74, 91, 91, 104, 106, 106, 120, 122], "highest_longitudinal_frequency_at_gamma_cm-1": 159, "frequencies_at_zone_boundary_cm-1": {"q = (0, 0, 3/2)": [46, 46, 50, 50, 63, 71, 97, 97, 107, 107, 143, 155], "q = (0, 1/2, 1)": [47, 48, 74, 74, 75, 93, 97, 107, 108, 112, 122, 123], "q = (1/2, 0, 1/2)": [54, 64, 66, 78, 78, 93, 98, 106, 106, 109, 117, 126]}, "dispersion_cm-1": {"(ζ, 0, 0)": {"ζ = 0": [0, 0, 0, 74, 74, 91, 92, 104, 106, 120, 122, 158], "ζ = 3/8*": [51, 61, 65, 71, 80, 91, 98, 101, 107, 111, 114, 137], "ζ = 3/4": [34, 35, 53, 73, 85, 92, 99, 105, 108, 109, 123, 130], "ζ = 9/8*": [29, 44, 55, 56, 64, 90, 97, 97, 106, 109, 135, 150], "ζ = 3/2": [47, 48, 74, 74, 75, 93, 97, 107, 108, 112, 122, 123]}, "(ζ, ζ, 0)": {"ζ = 0": [0, 0, 0, 74, 74, 91, 92, 104, 106, 120, 122, 158], "ζ = 1/6*": [38, 56, 65, 69, 76, 91, 97, 100, 110, 111, 114, 144], "ζ = 1/4": [53, 64, 65, 74, 88, 95, 99, 101, 110, 110, 113, 126], "ζ = 1/3*": [62, 66, 66, 75, 91, 97, 98, 101, 109, 111, 116, 116], "ζ = 1/2": [47, 48, 74, 74, 75, 93, 97, 107, 108, 112, 122, 123]}, "(0, 0, ζ)": {"ζ = 0": [0, 0, 0, 74, 74, 91, 91, 106, 106, 117, 122, 159], "ζ = 3/8*": [13, 13, 18, 71, 71, 92, 92, 106, 106, 108, 129, 159], "ζ = 3/4*": [25, 25, 35, 65, 65, 94, 94, 96, 106, 106, 136, 157], "ζ = 9/8*": [37, 37, 51, 57, 57, 83, 96, 96, 107, 107, 141, 156], "ζ = 3/2": [46, 46, 50, 50, 63, 71, 97, 97, 107, 107, 143, 155]}}, "density_of_states": {"bin_width_cm-1": 10, "percent_of_modes": [0, 0, 1, 2, 6, 8, 10, 10, 5, 14, 22, 12, 4, 3, 2, 1]}, "mean_frequency_cm-1": 89, "mean_frequency_by_element_cm-1": {"Ba": 84, "Te": 86, "Se": 104}, "debye_temperature_of_the_mean_frequency_K": 172, "widest_gap_cm-1": 0, "zero_point_energy_meV_per_atom": 16.6, "vibrational_free_energy_meV_per_atom": {"50 K": 15, "100 K": 7, "200 K": -25, "298 K": -68, "600 K": -247, "1000 K": -544}, "vibrational_entropy_J_per_K_mol_atoms": {"50 K": 8.9, "100 K": 21.8, "200 K": 37.8, "298 K": 47.5, "600 K": 64.8, "1000 K": 77.5}, "isochoric_heat_capacity_J_per_K_mol_atoms": {"50 K": 14.8, "100 K": 21.6, "200 K": 24.0, "298 K": 24.5, "600 K": 24.8, "1000 K": 24.9}, "isochoric_specific_heat_at_298_K_J_per_g_K": 0.204, "mean_on_site_force_constant_N_per_m": {"Ba": 63, "Te": 61, "Se": 53}, "rms_displacement_along_one_axis_at_298_K_Å": {"Ba": 0.109, "Te": 0.11, "Se": 0.112}, "rms_displacement_along_one_axis_at_0_K_Å": {"Ba": 0.041, "Te": 0.042, "Se": 0.047}, "rms_displacement_by_axis_at_298_K_Å": {"Ba": {"c": 0.109, "perpendicular to c": 0.109}, "Te": {"c": 0.109, "perpendicular to c": 0.111}, "Se": {"c": 0.113, "perpendicular to c": 0.111}}}, "ground_state": {"method": "r²SCAN+rVV10", "program": "dft", "energy_above_hull_meV_per_atom": 12, "magnetic_order": "none"}, "notes_on_the_results": {"notes": ["The zone's boundary is listed only where a wave doubles the cell. The softest mode there has 58% of its kinetic energy on Ba and 42% on Te, and moves the atoms mostly perpendicular to c. Te moves furthest.", "The spectrum has no gap wider than 6 cm⁻¹."]}, "run_times": {"this_property": ["r²SCAN+rVV10 single point, 7 runs (4 atoms, 256 k-points): 9 to 22 s each on 4 vCPUs (AMD EPYC), summing to 2.3 min.", "r²SCAN+rVV10 single point, 27 runs: from 13 s (8 atoms, 128 k-points) to 33 s (16 atoms, 64 k-points) on 16 vCPUs (AMD EPYC), summing to 9.2 min.", "r²SCAN DFPT permittivity and Born charges with their ground state (4 atoms, 108 k-points, further k-points of its own for the field's response): 23 s on 4 vCPUs (AMD EPYC).", "phonopy, phonon spectrum and thermal properties from given force constants (4 atoms): 2 s on 4 vCPUs (AMD EPYC).", "phonopy, phonon density of states from given force constants (4 atoms): 2 s on 4 vCPUs (AMD EPYC).", "phonopy, phonon dispersion from given force constants (4 atoms): 1 s on 4 vCPUs (AMD EPYC).", "Together these used 2.6 vCPU-hours."]}}